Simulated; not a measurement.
{"formula": "Ca2Pd3ZnAs4", "space_group": "P-4m2", "property": "plasma frequency and Fermi velocity", "method": {"name": "r²SCAN", "program": "The DFT code and BoltzTraP2 26.3.1", "known_error": "In our tests on 28 metals, its plasma frequencies missed the measured ones by 13% in the median and were mostly too high, most of all in the magnets Fe and FeSn, at 1.7 and 2.6 times the measured."}, "notes": ["BoltzTraP2 interpolated the bands from 693 irreducible k-points. The sums over the Fermi surface are at 300 K, without spin–orbit coupling. The plasma frequency is Drude's, unscreened. All electrons are taken to have one mean free path λ, which isn't calculated. Correlations that make electrons heavier are left out."], "structure": {"cell": {"a": 4.24, "c": 10.66}, "sites": [["Ca", "2g", 0, 0.5, 0.2509], ["Pd", "1a", 0, 0, 0], ["Pd", "2g", 0, 0.5, 0.6306], ["Zn", "1b", 0.5, 0.5, 0], ["As", "1c", 0.5, 0.5, 0.5], ["As", "1d", 0, 0, 0.5], ["As", "2g", 0, 0.5, 0.8609]], "relaxed_in": "r²SCAN", "starting_structure": "a calculated one from the Alexandria database"}, "values": {"plasma_frequency_eV": 3.48, "rms_fermi_velocity_1e5_m_per_s": 5.01, "resistivity_times_mean_free_path_1e-16_ohm_m2": 21.7, "lowest_plasma_frequency_eV": 2.85, "highest_plasma_frequency_eV": 3.75, "resistivity_times_mean_free_path_along_best_axis_1e-16_ohm_m2": 18.7, "resistivity_times_mean_free_path_along_worst_axis_1e-16_ohm_m2": 32.0}, "ground_state": {"method": "r²SCAN", "program": "dft", "energy_above_hull_meV_per_atom": 74, "magnetic_order": "none"}, "notes_on_the_results": {"notes": ["The plasma frequency is 3.75 eV in the ab plane and 2.85 along c, with a root mean square of 3.48. On their own k-mesh, these sums have 0.35 states per eV and atom at the Fermi level.", "The resistivity times λ is 18.7 × 10⁻¹⁶ Ω m² in the ab plane and 32.0 along c, with a harmonic mean of 21.7."]}, "run_times": {"this_property": ["r²SCAN single point with band energies (10 atoms, 256 k-points, bands at 50 k-points): 38 s on 4 vCPUs (AMD EPYC).", "r²SCAN single point with band energies, 6 runs (10 atoms, 256 k-points): from 16 s (bands at 115 k-points) to 36 s (bands at 693 k-points) on 16 vCPUs (AMD EPYC), summing to 2.5 min.", "BoltzTraP2, band interpolation and Boltzmann transport, 4 runs (10 atoms, 5 bands): from 3 s (50 irreducible k-points) to 8 s (693 irreducible k-points) on 4 vCPUs (AMD EPYC), summing to 20 s.", "Together these used 44 vCPU-minutes."]}}